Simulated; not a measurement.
{"material": "CuSn with Fe on 1 of 10 Cu sites and Zn on 3 of 10 Sn sites", "family": "alloyed compounds of solder joints and wire bonds", "design": {"compound": "CuSn", "pad_additive": "Fe", "pad_percent": 10, "solder_additive": "Zn", "solder_percent": 30}, "formula": "Cu9FeSn7Zn3", "started_from": "a structure of the plain compound from a list of calculated crystals, which a learned potential may have relaxed", "space_group_of_that_start": "P6_3/mmc", "method": "r²SCAN, at 0 K, with the cell and atoms relaxed and without spin–orbit coupling", "check_against_measurements": {"summary": "For plain compounds the change of volume passed its check against diffraction, where differences between two missed by 1.6 percentage points (root mean square, 106 crystals), or 2.1 for those of Fe and Co (19). So did an additive's effect on it in alloys without Fe or Co, missing by 0.8 in 10 series. The heat was compared with calorimetry on 52 crystals, and on 11 additions, whose effects it missed by 3.7 kJ for each mole of atoms, against a bar of 2.5, and the energy above rivals is unchecked.", "properties": {"change of volume": {"bar": "missed, with an error in an additive's effect of 1.01 percentage points in alloys with Fe or Co, the only ones that missed, against a bar of 1 and 1.7 for predicting no change", "least_change_taken_as_resolved": "2.2 percentage points"}, "heat of reaction": {"bar": "missed, with an error in a change of 11 kJ for each mole of atoms, against a bar of 8 and 27 for predicting no change", "least_change_taken_as_resolved": "11.1 kJ/mol of atoms"}}}, "warnings": "The compound is in the lowest of the ordered structures that were tried, which isn't always the one that is known, and it may form only when hot or under pressure. Most measured compounds of Cu, Ni, Fe and Co give out more heat than is calculated, so a positive heat needn't mean that one doesn't form. The rivals are the elements and a list of binary compounds, calculated in the same way, with no solid solutions or ternary compounds. Phonons aren't tested.", "volume_change_on_forming_from_the_solid_elements_percent": 0.04, "heat_of_formation_kJ_per_mole_of_atoms": 5.09, "energy_above_its_rivals_kJ_per_mole_of_atoms": 11.54, "rivals_lowest_mixture_by_shares_of_the_atoms": {"Fe": 0.05, "Cu5Zn8": 0.217, "CuSn": 0.7, "CuZn": 0.033}, "largest_move_of_an_atom_on_relaxing_angstrom": 0.2, "largest_strain_of_the_cells_shape_percent": 1.4, "passes_the_test_of_stability": false, "test_of_stability": "On relaxing, no atom moves by over 0.6 Å and the cell's shape strains by at most 12%. The crystal also lies at most 5 kJ for each mole of atoms above its rivals, or, if the compound without additives already lies above its own rivals, at most 5 kJ more than that.", "volume_cubic_angstrom_per_atom": 17.556, "density_g_per_cm3": 7.826, "structure_before_relaxing": {"cell_angstrom": [[6.3525, 0.0, 0.0], [0.0, 6.9917, 0.0], [-0.0602, -3.4959, 7.7923]], "symbols": ["Cu", "Cu", "Sn", "Sn", "Cu", "Cu", "Sn", "Sn", "Cu", "Fe", "Sn", "Sn", "Cu", "Cu", "Sn", "Zn", "Cu", "Cu", "Zn", "Zn"], "fractional_positions": [[0.2, 0.4, 0.8], [0.5, 0.5, 0.0], [0.55, 0.51667, 0.7], [0.85, 0.28333, 0.9], [0.4, 0.8, 0.6], [0.7, 0.9, 0.8], [0.75, 0.91667, 0.5], [0.05, 0.68333, 0.7], [0.6, 0.2, 0.4], [0.9, 0.3, 0.6], [0.95, 0.31667, 0.3], [0.25, 0.08333, 0.5], [0.0, 0.0, 0.0], [0.3, 0.1, 0.2], [0.35, 0.11667, 0.9], [0.65, 0.88333, 0.1], [0.8, 0.6, 0.2], [0.1, 0.7, 0.4], [0.15, 0.71667, 0.1], [0.45, 0.48333, 0.3]]}, "structure_after_relaxing": {"cell_angstrom": [[6.4266, 0.0074, 0.0576], [0.0093, 6.961, -0.0179], [0.0053, -3.4992, 7.8578]], "symbols": ["Cu", "Cu", "Sn", "Sn", "Cu", "Cu", "Sn", "Sn", "Cu", "Fe", "Sn", "Sn", "Cu", "Cu", "Sn", "Zn", "Cu", "Cu", "Zn", "Zn"], "fractional_positions": [[0.19878, 0.40116, 0.8095], [0.4874, 0.52701, 0.0177], [0.54639, 0.51984, 0.7054], [0.8431, 0.29133, 0.9058], [0.40332, 0.79405, 0.59315], [0.70347, 0.90241, 0.80338], [0.7503, 0.91154, 0.49222], [0.05484, 0.68152, 0.69874], [0.59595, 0.20515, 0.39362], [0.89658, 0.29798, 0.60084], [0.94634, 0.31154, 0.2963], [0.25072, 0.07991, 0.49588], [0.00098, -0.01021, 0.00219], [0.30512, 0.08799, 0.19659], [0.35839, 0.12256, 0.91048], [0.65484, 0.88807, 0.10205], [0.79629, 0.60748, 0.19781], [0.11295, 0.68614, 0.38395], [0.14185, 0.71797, 0.10023], [0.45244, 0.47655, 0.29414]]}, "additives_sites": "One ordered arrangement, the lowest that the learned potential PET-MAD found on relaxing candidates. It also gave the starting volume.", "moments_from_a_parallel_start_bohr_magnetons": [0.02, 0.01, -0.01, -0.01, 0.01, 0.0, -0.01, -0.01, 0.02, 2.57, -0.01, -0.01, 0.0, 0.01, 0.01, -0.0, 0.01, 0.0, 0.0, -0.0], "run_times": ["search of arrangements with the learned potential PET-MAD (20 atoms): 67 s on 16 vCPUs (Intel Xeon).", "r²SCAN relaxation of the cell, 2 runs (20 atoms): 2,933 to 3,080 s each on 16 vCPUs (AMD EPYC).", "r²SCAN relaxation of the cell, 2 runs (20 atoms): 2,836 to 3,891 s each on 60 vCPUs (AMD EPYC)."]}